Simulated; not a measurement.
{"formula": "Rb3TlO2", "space_group": "Pmmn", "property": "relaxed structure and formation energy", "method": {"name": "r²SCAN+rVV10", "program": "dft"}, "notes": ["The values with spin–orbit coupling rest on a further run, with no atom moved. All the others leave it out.", "The hull is built from a list of measured and predicted phases of these elements, in the same method. Most of those were relaxed by a learned potential and then loosely by DFT, which in a few left the potential's cell as it was.", "Without spin–orbit coupling, which lowers free atoms of Tl, Pb, Bi and Po, the cohesive energy is too high.", "A label such as Rb1 counts that element's sites, in the structure's order.", "The formation energy is relative to bcc Rb, hcp Tl and O₂ molecules.", "The gap in r²SCAN+rVV10 is typically 20 to 30% too narrow, by our tests."], "values": {"formation_energy_eV_per_atom": -1.14, "energy_above_hull_meV_per_atom": 0, "cohesive_energy_eV_per_atom": 2.9, "band_gap_eV": 1.16, "gap_is_direct": false, "least_direct_gap_eV": 1.2, "density_g_per_cm3": 5.06, "volume_Å3_per_atom": 26.96, "magnetic_order": "none", "formation_energy_with_spin_orbit_eV_per_atom": -1.137, "band_gap_with_spin_orbit_eV": 1.18, "least_direct_gap_with_spin_orbit_eV": 1.22, "dimensions_of_bonding": 3, "is_polar": false, "nearest_neighbours_Å": {"Tl–O": 2.2, "Rb–O": 2.71}, "neighbours": {"Rb1": "4 O at 2.93 Å [RbO₄, all to one side, with angles of 67, 90 and 127°]", "Rb2": "3 O (2 at 2.71 and 1 at 2.77 Å) [RbO₃, with angles of 95 and 100°]", "Tl": "2 O at 2.20 Å (94° apart)", "O": "1 Tl at 2.20 Å and 5 Rb (2 at 2.71, 1 at 2.77 and 2 at 2.93 Å) [OTlRb₅ octahedron, angles 84 to 106°]"}, "shortest_distances_of_other_pairs_Å": {"Rb–Tl": 3.49, "Rb–Rb": 3.69}, "lowest_mixture_of_other_formulas": [{"formula": "Rb2O", "space_group": "Fm-3m", "share_of_atoms": 0.5, "formation_energy_eV_per_atom": -1.123, "structure_is_from": "the Materials Project"}, {"formula": "RbTlO", "space_group": "C2/m", "share_of_atoms": 0.5, "formation_energy_eV_per_atom": -1.111, "structure_is_from": "the Materials Project"}], "energy_above_that_mixture_meV_per_atom": -23}, "structure": {"origin_choice": 2, "cell": {"a": 4.143, "b": 12.452, "c": 6.271}, "sites": [["Rb", "2a", 0.25, 0.25, 0.0671], ["Rb", "4e", 0.25, 0.5101, 0.7573], ["Tl", "2b", 0.25, 0.75, 0.3799], ["O", "4e", 0.25, 0.6207, 0.1406]], "relaxed_in": "r²SCAN+rVV10", "before_relaxation": {"source": "a calculated one from the Alexandria database", "space_group": "P-1", "cell": {"a": 4.309, "b": 6.617, "c": 12.984, "alpha": 96.05, "beta": 95.05, "gamma": 92.86}, "sites": [["Rb", "2i", 0.1576, 0.0082, 0.2505], ["Rb", "2i", 0.2437, 0.7705, 0.5011], ["Rb", "2i", 0.2522, 0.7161, 0.9882], ["Tl", "2i", 0.3399, 0.4266, 0.7406], ["O", "2i", 0.2158, 0.285, 0.8829], ["O", "2i", 0.2892, 0.1423, 0.6261]]}}, "notes_on_the_results": {"notes": ["DFT reaches this structure both by itself and after a learned potential has taken the relaxation's first steps. No distortion of lower symmetry was looked for, except any that an order of spins or orbitals brings, so the crystal may be unstable against one.", "The crystal's relaxation began in space group P-1 with 12 atoms in the primitive cell, and ended within 0.03 Å of the higher symmetry of space group Pmmn.", "The strongest bonds, judged by their lengths, form a three-dimensional network only if contacts that aren't among the listed neighbours are counted too, of which the shortest is Rb–Tl at 3.81 Å.", "Another structure of this formula, one built by analogy with a form of Na₃TlO₂, in space group Pnma, lies 10 meV per atom above the crystal.", "No moments survive from a start with parallel spins.", "The band gap is indirect, from the zone-boundary point k = (0.5, 0.5, 0.5) to the zone-boundary point k = (0.5, 0, 0). The least direct gap lies at the zone-boundary point k = (0.5, 0.5, 0). Here k is in the reciprocal axes of the conventional cell."], "on_the_method": {"known_error": "On compounds with a large volume per atom in our tests, it missed measured formation enthalpies by 0.06 eV per atom and volumes by 1.7% on average. Its competing phases and elements may have used any of our builds. Put on one zero, their energies agreed within 0.13 meV per atom in nine of ten, but about one magnetic run in fifty ended in another state."}}, "run_times": {"relaxation_and_ground_state": ["The learned potential PET-MAD, first guess at the structure, which DFT may not use (12 atoms): 28 s on 4 vCPUs (AMD EPYC).", "r²SCAN+rVV10 single point, 2 runs (12 atoms, 30 k-points, spin-polarised): 7 s each on 16 vCPUs (AMD EPYC).", "r²SCAN+rVV10 single point (12 atoms, 24 k-points): 9 s on 4 vCPUs (AMD EPYC).", "r²SCAN+rVV10 relaxation, 5 runs (12 atoms): from 7 s (24 k-points, 2 steps) to 14 s (120 k-points, 2 steps) on 16 vCPUs (AMD EPYC), summing to 49 s.", "r²SCAN+rVV10 single point with band energies, 4 runs (12 atoms, 30 k-points): from 7 s (bands at 60 k-points) to 9 s (bands at 104 k-points) on 16 vCPUs, summing to 31 s.", "r²SCAN+rVV10+SOC single point with band energies (12 atoms, 24 k-points, bands at 11 k-points): 9 s on 16 vCPUs (AMD EPYC).", "Together these used 30 vCPU-minutes."]}}